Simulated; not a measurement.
{"formula": "SrCrF5", "space_group": "C2/c", "property": "dielectric response", "method": {"name": "r²SCAN+U (U = 1 eV on Cr) finite displacements for the vibrations and the Born charges, by forces and Berry phases, and HSE06 perturbation theory for the electronic permittivity, at 0 K, in its magnetic order", "program": "dft", "known_error": "In our tests of this method on magnetic insulators in which HSE06 gave a value, most of them with a U, the electronic permittivity was typically 5% from the measured one (12 crystals, whose mean errors reached 10%), and the static one typically 7% (15, many measured at room temperature, whose mean errors reached 21%)."}, "notes": ["Perturbation theory here doesn't take r²SCAN with spin, so the electronic permittivity is HSE06's, on the same structure.", "The indices and the reflectance, at normal incidence, hold well below the gap and above the vibrations, and the polarisability is by Clausius and Mossotti's relation. A single permittivity is a mean over directions, and the single index and the reflectance follow from the mean electronic permittivity. The principal indices are listed lowest first, and the birefringence is their spread.", "Tensors have x along a and y in the plane of a and b, and a Born tensor is that of the atom at its site's listed position, with a row for each direction of the field. An element's sites are numbered in the structure's order.", "The listed frequencies are harmonic, at Γ and transverse, with each degenerate set given once. Stability away from Γ wasn't calculated.", "The remaining notes are on the crystal's structure and ground state.", "In our tests on five chlorides and bromides, the gap in r²SCAN with a U was up to 1.5 eV too narrow. We have tested no fluoride, whose gap may be several eV too narrow.", "r²SCAN+U can choose the wrong magnetic order, or give one to a crystal that really has none."], "caution": "The crystal's structure or ground state is in some doubt; see the notes after the results.", "structure": {"cell": {"a": 9.304, "b": 6.719, "c": 7.722, "beta": 114.6}, "sites": [["Sr", "4e", 0, 0.4531, 0.25], ["Cr", "4a", 0, 0, 0], ["F", "4e", 0, 0.0628, 0.25], ["F", "8f", 0.0124, 0.282, 0.9723], ["F", "8f", 0.2209, 0.0203, 0.613]], "relaxed_in": "r²SCAN+U (U = 1 eV on Cr)", "starting_structure": "a calculated one from the Alexandria database"}, "values": {"static_permittivity": 5.33, "electronic_permittivity": 2.12, "ionic_permittivity": 3.22, "refractive_index": 1.46, "principal_refractive_indices": [1.444, 1.453, 1.468], "birefringence": 0.023, "reflectance_below_the_gap": 0.034, "electronic_polarisability_Å3_per_formula_unit": 7.11, "static_permittivity_tensor": [[4.9, 0, -0.33], [0, 5.56, 0], [-0.33, 0, 5.54]], "electronic_permittivity_tensor": [[2.14, 0, 0.03], [0, 2.11, 0], [0.03, 0, 2.1]], "born_charges_e": [{"site": "Sr", "mean": 2.54, "tensor": [[2.63, 0, 0.1], [0, 2.56, 0], [0.11, 0, 2.44]]}, {"site": "Cr", "mean": 3.2, "tensor": [[3.25, -0.19, 0.03], [-0.08, 3.13, 0.06], [0.02, 0.22, 3.21]]}, {"site": "F1", "mean": -1.15, "tensor": [[-0.76, 0, 0.67], [0, -0.77, 0], [0.67, 0, -1.93]]}, {"site": "F2", "mean": -1.15, "tensor": [[-0.66, -0.1, 0.18], [-0.08, -1.83, 0.12], [0.18, 0.13, -0.95]]}, {"site": "F3", "mean": -1.15, "tensor": [[-1.9, -0.13, -0.58], [-0.1, -0.63, -0.03], [-0.58, -0.03, -0.91]]}], "infrared_active_frequencies_cm-1": [112, 126, 138, 159, 174, 185, 208, 220, 225, 260, 272, 279, 308, 309, 313, 414, 456, 504, 506, 568, 596], "permittivity_that_each_adds": [0.46, 0.06, 0.19, 0.43, 0.13, 0.5, 0.01, 0.01, 0.07, 0.05, 0.01, 0.0, 0.37, 0.02, 0.0, 0.01, 0.26, 0.01, 0.3, 0.33, 0.01], "other_optical_frequencies_cm-1": [32, 50, 52, 118, 147, 147, 187, 200, 232, 246, 255, 263, 306, 456, 472, 488, 577, 592], "highest_polar_longitudinal_frequency_cm-1": 692}, "ground_state": {"method": "r²SCAN+U", "program": "dft", "energy_above_hull_meV_per_atom": 25, "magnetic_order": "antiferromagnetic"}, "notes_on_the_results": {"notes": ["Of the 3.22 that the ions add to the mean permittivity, 0.50 comes from the vibration at 185 cm⁻¹ (kinetic energy 53% Sr and 42% F), 0.46 from that at 112 cm⁻¹ (49% F, 39% Sr and 12% Cr) and 0.43 from that at 159 cm⁻¹ (72% F and 26% Sr). The polar vibrations' mean frequency, weighted by what each adds and taken over inverse squares, is 182 cm⁻¹.", "The lowest optical vibration's kinetic energy is 100% F, and the highest one's 62% F and 38% Cr.", "The structure's symmetry forbids piezoelectricity.", "For comparison, the crystal was relaxed again and calculated wholly in PBEsol, with a U of 2.8 eV on Cr. Its volume there is 0.8% smaller. Its gap on the k-mesh is then 2.83 eV. That gives a mean electronic permittivity of 2.33 and a static one of 5.81, with the lowest vibration at 38 cm⁻¹. That relaxation, and any run in PBEsol with phonons or Berry phases, count in this record's times, but not in its values.", "The remaining notes are on the crystal's structure and ground state.", "The crystal lies 25 meV per atom above another structure of this formula, one built by analogy with a form of BaCrF₅, in space group P2_12_12_1.", "In rougher runs, whose k-points may differ, another magnetic order lies only 2.7 meV per Cr above the one that is given, and has a gap in r²SCAN+U that is about 0.4 eV narrower."]}, "run_times": {"this_property": ["r²SCAN+U finite-difference Γ-point phonons with their ground state (14 atoms, 48 k-points, spin-polarised): 3.6 min on 16 vCPUs (AMD EPYC).", "r²SCAN+U single point with Berry-phase polarisation, 22 runs (14 atoms, 48 k-points, spin-polarised): 18 to 39 s each on 4 vCPUs (AMD EPYC), summing to 11 min.", "HSE06 single point (14 atoms, 12 k-points, spin-polarised): 15 s on 16 vCPUs (AMD EPYC).", "HSE06 DFPT permittivity and Born charges with their ground state (14 atoms, 12 k-points, further k-points of its own for the field's response, spin-polarised): 5.2 min on 16 vCPUs (AMD EPYC).", "PBEsol+U single point (14 atoms, 48 k-points, spin-polarised): 13 s on 4 vCPUs (AMD EPYC).", "PBEsol+U single point (14 atoms, 196 k-points, spin-polarised): 18 s on 16 vCPUs (AMD EPYC).", "PBEsol+U relaxation (14 atoms, 48 k-points, spin-polarised, 5 steps): 14 s on 16 vCPUs (AMD EPYC).", "PBEsol+U single point with band energies, 3 runs (14 atoms, 196 k-points, spin-polarised): from 16 s (bands at 15 k-points) to 27 s (bands at 180 k-points) on 16 vCPUs (AMD EPYC), summing to 67 s.", "PBEsol+U DFPT Γ-point phonons, permittivity and Born charges with their ground state (14 atoms, 75 k-points, further k-points of its own for the field's response, spin-polarised): 79 s on 16 vCPUs (AMD EPYC).", "Together these used 4.0 vCPU-hours."]}}